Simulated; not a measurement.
{"formula": "LaAuOS", "space_group": "Cmme", "property": "lattice thermal conductivity", "of": {"temperature_K": 300}, "method": {"name": "the phonons' Boltzmann equation with three-phonon, four-phonon and isotope scattering, and wave-like tunnelling between branches, on forces from r²SCAN", "program": "The DFT code, phono3py 4.13 and FourPhonon 1.3, with our own scripts for the force constants", "known_error": "In our test of r²SCAN near 300 K on 44 crystals that are bonded in three dimensions, it lay typically 13% above single crystals' measured values and 50% above polycrystals', and one in ten was off by a factor of 2."}, "notes": ["The crystal is taken as perfectly ordered, and any mixing of its elements on one kind of site, as in a solid solution, would usually lower the conductivity, and greatly if their masses differ widely.", "The conductivity is a mean over directions, for the perfect lattice as it is at 0 K, whether or not that survives to this temperature.", "The force constants were fitted to the forces in 140 randomly displaced supercells, with Born charges found by perturbation theory with r²SCAN.", "The strongest bonds set the cubic forces' share, which says little of a loosely held atom.", "The carriers' medians are weighted by the heat that each mode carries, and that of the free path needn't be the product of the other two. These medians follow whichever modes still carry the heat, so more scattering can raise them.", "The carriers' speed along a direction is only its part that way, and the figures that name no direction are of the mean.", "Branches are counted from the lowest at each wavevector.", "The phonons' mesh has 1,134 wavevectors, and a listed mode's share of the heat is that of all its equivalent wavevectors together. The modes nearest Γ also stand for the longer waves that the mesh misses, so their shares, and those of the lowest frequencies, depend on the mesh. The four-phonon rates are sampled at random, so the lifetime and share of a mode that is scattered mostly that way can be far off.", "Tunnelling between branches is in the conductivity, and is left out of the shares of the heat and of the medians.", "Wavevectors q are in the reciprocal axes of the conventional cell.", "The values leave out spin–orbit coupling.", "The remaining notes are on the crystal's structure and ground state.", "In our tests on compounds of Rh, Ir, Pd, Pt or Au with oxygen or a halogen, the gap in r²SCAN was typically 30 to 50% narrower than HSE06's, which may itself be too wide.", "With spin–orbit coupling a gap in r²SCAN is usually too narrow, so it needn't be nearer the real one than the gap without."], "values": {"conductivity_W_per_m_K": 4.0, "conductivity_by_axis_W_per_m_K": {"a": 4.5, "b": 5.8, "c": 1.9}, "isotopically_pure_conductivity_W_per_m_K": 4.1, "conductivity_in_100_nm_grains_W_per_m_K": 3.0, "conductivity_by_axis_within_one_100_nm_grain_W_per_m_K": {"a": 3.6, "b": 4.6, "c": 0.86}, "frequency_below_which_heat_is_carried_in_100_nm_grains_cm-1": {"50%": 69, "90%": 332}, "percent_of_heat_by_the_lowest_three_branches_in_100_nm_grains": 37, "lattice_thermal_diffusivity_mm2_per_s": 2.1, "isochoric_heat_capacity_MJ_per_m3_K": 1.92, "heat_carriers": {"median_free_path_nm": 15, "median_speed_km_per_s": 1.7, "median_lifetime_ps": 9.4, "percent_of_heat_capacity_that_carries_half_the_heat": 3.5}, "heat_carriers_along_the_best_direction": {"median_speed_km_per_s": 1.5, "median_lifetime_ps": 8.9, "percent_of_heat_capacity_that_carries_half_the_heat": 3.2}, "heat_carriers_along_the_worst_direction": {"median_speed_km_per_s": 1.7, "median_lifetime_ps": 62, "percent_of_heat_capacity_that_carries_half_the_heat": 0.05}, "frequency_below_which_heat_is_carried_cm-1": {"50%": 54, "90%": 299}, "percent_of_heat_by_frequency_cm-1": {"0 to 50": 47, "50 to 100": 33, "100 to 150": 6, "150 to 200": 2, "200 to 250": 0, "250 to 300": 2, "300 to 350": 4, "350 to 400": 3, "over 400": 3}, "percent_of_heat_by_branch": {"1": 19, "2": 15, "3": 16, "4": 8, "5": 7, "6": 6, "7 to 24": 29}, "modes_that_carry_the_most_heat": [{"branch": 3, "at": "q = (0, 0, 1/7)", "equivalent_wavevectors": 2, "frequency_cm-1": 19, "speed_km_per_s": 3.5, "lifetime_ps": 160, "percent_of_heat": 3.8}, {"branch": 1, "at": "q = (0, 0, 1/7)", "equivalent_wavevectors": 2, "frequency_cm-1": 9, "speed_km_per_s": 1.7, "lifetime_ps": 510, "percent_of_heat": 2.7}, {"branch": 2, "at": "q = (0, 1/9, 0)", "equivalent_wavevectors": 2, "frequency_cm-1": 14, "speed_km_per_s": 2.0, "lifetime_ps": 210, "percent_of_heat": 2.2}, {"branch": 2, "at": "q = (1/9, 0, 1/7)", "equivalent_wavevectors": 4, "frequency_cm-1": 16, "speed_km_per_s": 1.8, "lifetime_ps": 140, "percent_of_heat": 1.6}, {"branch": 1, "at": "q = (1/9, 0, 0)", "equivalent_wavevectors": 2, "frequency_cm-1": 13, "speed_km_per_s": 1.9, "lifetime_ps": 160, "percent_of_heat": 1.5}, {"branch": 1, "at": "q = (0, 1/9, 0)", "equivalent_wavevectors": 2, "frequency_cm-1": 9, "speed_km_per_s": 1.5, "lifetime_ps": 250, "percent_of_heat": 1.4}, {"branch": 3, "at": "q = (0, 1/9, 1/7)", "equivalent_wavevectors": 4, "frequency_cm-1": 28, "speed_km_per_s": 2.8, "lifetime_ps": 36, "percent_of_heat": 1.1}, {"branch": 1, "at": "q = (0, 1/9, 1/7)", "equivalent_wavevectors": 4, "frequency_cm-1": 17, "speed_km_per_s": 2.2, "lifetime_ps": 51, "percent_of_heat": 1.0}], "heat_capacity_weighted_anharmonic_linewidth_percent_of_frequency": 2.7, "cubic_forces_at_classical_thermal_displacements_percent_of_harmonic": 19, "four_phonon_percent_of_heat_carrying_phonons_scattering": 18, "tunnelling_percent_of_conductivity": 4}, "structure": {"cell": {"a": 5.86, "b": 5.868, "c": 9.093}, "sites": [["La", "4g", 0, 0.25, 0.3678], ["Au", "4e", 0.25, 0.25, 0], ["O", "4b", 0.25, 0, 0.5], ["S", "4g", 0, 0.25, 0.7951]], "relaxed_in": "r²SCAN", "starting_structure": "a calculated one from the Open Quantum Materials Database"}, "ground_state": {"method": "r²SCAN", "program": "dft", "energy_above_hull_meV_per_atom": 0, "magnetic_order": "none"}, "notes_on_the_results": {"notes": ["The conductivity would be 41% higher without four-phonon scattering, and 4% lower in the relaxation-time approximation. The rise without four-phonon scattering is more than those collisions' share suggests, partly since it rests on modes with little other scattering, which are sampled coarsely.", "Our own correction for the longest sound waves, which phono3py's mesh samples poorly, gives 9% of the conductivity.", "The grains' walls are taken to scatter every phonon. The conductivity in grains includes 0.14 W/(m K) of tunnelling, which was calculated again with the walls' scattering added to the modes' widths. The values by axis within one grain include tunnelling.", "Tunnelling isn't calculated again for the mean values without four-phonon scattering and with one isotope of each element, but is held at 0.14 W/(m K).", "By the fitted force constants, the lowest optical mode at Γ is 40 cm⁻¹, moving the atoms mostly along b, with 51% of its kinetic energy on La and 45% on Au; and the lowest mode of the waves that double the cell, at q = (0, 0, 1/2), is 26 cm⁻¹, moving the atoms mostly along b, with 95% of its kinetic energy on Au. Under 40 cm⁻¹ the fit can be off by tens of cm⁻¹, and can hide a weak instability. A mode can be low because its atoms are heavy, so these shares needn't show which atom is held most loosely.", "A separate calculation of its harmonic spectrum, by frozen waves, found no imaginary mode at its own wavevectors."]}, "run_times": {"this_property": ["Drawing of randomly displaced supercells: 1 s on 4 vCPUs (AMD EPYC).", "r²SCAN single point, 130 runs: from 16 s (24 atoms, 12 k-points) to 35 s (40 atoms, 2×2×2 k-mesh) on 4 vCPUs (AMD EPYC), summing to 56 min.", "r²SCAN single point, 14 runs: from 11 s (24 atoms, 36 k-points) to 25 s (40 atoms, 3×3×3 k-mesh) on 16 vCPUs (AMD EPYC), summing to 3.6 min.", "r²SCAN DFPT permittivity and Born charges with their ground state (8 atoms, 144 k-points, 486-point k-mesh for the density and further k-points of its own for the field's response): 46 s on 16 vCPUs (AMD EPYC).", "phono3py and FourPhonon, phonon Boltzmann transport with three-phonon scattering and randomly sampled four-phonon processes, after a fit of force constants to given forces (8 atoms, 1,134 three-phonon q-points): 2.6 min on 16 vCPUs (AMD EPYC).", "Together these used 5.6 vCPU-hours."]}}